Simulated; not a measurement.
{"formula": "Fe2B", "space_group": "I4/mcm", "property": "dilute substitutional solute", "of": {"solute": "As"}, "method": {"name": "r²SCAN supercell, relaxed in a fixed cell and corrected for its strain", "program": "dft", "known_error": "In pure non-magnetic metals, plain r²SCAN missed 22 measured heats of solution by 0.13 eV on average and up to 0.5, 32 changes of volume by 0.6 Å³ and up to 3.8, with transition metals' the worst, and 18 bindings with a vacancy by 0.07 eV and up to 0.2, and all three heats at saturation were 0.3 to 0.7 eV too high; no compound was checked; no magnet was checked in this functional."}, "notes": ["One atom of As took the place of one of B or Fe in a ferromagnetic supercell of 96 atoms that repeats every 10.2 Å, and the atoms were relaxed in the fixed cell. Each of two unlike sites was calculated.", "No site between the atoms was calculated. Each relaxation kept its starting symmetry, so a lower form with less would have been missed. Zero-point motion and the entropy of vibrations are left out.", "The remaining notes are on the crystal's structure and ground state.", "r²SCAN can give a metal moments that are too large, or that the real one lacks, and can choose the wrong order."], "caution": "Some of these results are doubtful; see the notes after them.", "structure": {"cell": {"a": 5.09, "c": 4.238}, "sites": [["Fe", "8h", 0.1675, 0.6675, 0], ["B", "4a", 0, 0, 0.25]], "relaxed_in": "r²SCAN", "starting_structure": "a measured one from the Crystallography Open Database"}, "values": {"replaces": "B", "heat_of_solution_from_its_element_eV": 1.62, "chemical_potential_of_the_replaced_atom_for_that_heat_from_its_element_eV": -0.73, "heat_of_solution_at_saturation_eV": 1.85, "change_of_volume_Å3_per_solute_atom": 10.7}, "ground_state": {"method": "r²SCAN", "program": "dft", "energy_above_hull_meV_per_atom": 0, "magnetic_order": "ferromagnetic"}, "notes_on_the_results": {"notes": ["Its heat of solution on B is 1.62 eV, counted from black As (space group Cmce, not its usual form). That is for the growth of the host that favours the solute most, with a chemical potential, counted from the element at 0 K, of −0.73 eV for B, in equilibrium with elemental Fe. It would be 2.39 eV on Fe, in the growth that favours each. At saturation the heat on B is 1.85 eV, with chemical potentials, counted from the elements at 0 K, of −0.19 eV for As and −0.69 eV for B, in equilibrium with solid Fe₁₄As from our own calculations and solid FeAs from the Materials Project. The higher that is, the less dissolves.", "Relaxing moves the nearest atoms: 2 B by 0.16 Å outwards on average; 8 Fe by 0.13 Å outwards on average. By the cell's stress and the host's bulk modulus, each atom of As would swell the crystal by 10.7 Å³, or 117% of a mean atom's volume. For the fixed cell's strain, 0.06 eV has been taken off its energy there. For so large a misfit, larger cells changed the heats by up to 0.2 eV in our tests. The As has next to no moment. It changes the crystal's net moment by −1.27 μB.", "The remaining notes are on the crystal's structure and ground state.", "Learned potentials relaxed some other structures of this formula and put them higher, and DFT didn't calculate them, so one may still be lower."]}, "run_times": {"this_property": ["Choice of a supercell: 2 s on 16 vCPUs (Intel Xeon).", "r²SCAN single point, 5 runs (spin-polarised): from 48 s (6 atoms, 3,200 k-points) to 13 min (96 atoms, 200 k-points) on 16 vCPUs, summing to 21 min.", "r²SCAN relaxation in a fixed cell, 4 runs (96 atoms, 16 k-points, spin-polarised): from 80 s (4 steps) to 3.1 min (6 steps) on 16 vCPUs (AMD EPYC), summing to 8.8 min.", "Together these used 7.9 vCPU-hours.", "Its runs, timed or not, include those on the perfect crystal, but not any shared ones behind its elements' energies and its competing phases."]}}